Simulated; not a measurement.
{"formula": "SrInGe", "space_group": "P6_3/mmc", "property": "Bader charges", "method": {"name": "r²SCAN, with Bader's analysis of the density", "program": "our DFT code", "known_error": "In our tests on over 100 crystals, our DFT code's and VASP's mean charges of an element differed by 0.01 e in the median, and by about 0.3 e at most, in perchlorates, where our DFT code's match a calculation with all the electrons."}, "notes": ["Sites are numbered by element in the order of the structure's list, and are given only where an element's atoms differ by 0.05 e or more.", "A Bader charge is not an oxidation state: in a salt it's usually smaller, and in an alloy it also counts how the atoms share the space.", "Our own script averages the atoms' charges, and gives any maximum of the density on a bond between two like atoms of a non-metal or metalloid to those atoms.", "Electrons between the atoms, as in an electride, count as an atom's unless the density has a maximum there."], "caution": "The crystal's structure or ground state is in some doubt; see the notes after the results.", "values": {"mean_charges_e": {"Sr": 1.36, "In": -0.26, "Ge": -1.11}, "charges_of_unlike_sites_e": {"Sr1": 1.4, "Sr2": 1.33}, "mean_basin_volumes_Å3": {"Sr": 20.8, "In": 29.9, "Ge": 33.9}}, "structure": {"cell": {"a": 4.538, "c": 18.973}, "sites": [["Sr", "2a", 0, 0, 0], ["Sr", "2b", 0, 0, 0.25], ["In", "4f", "1/3", "2/3", 0.1461], ["Ge", "4f", "1/3", "2/3", 0.6054]], "relaxed_in": "r²SCAN", "starting_structure": "a calculated one from the Alexandria database"}, "ground_state": {"method": "r²SCAN", "program": "our DFT code", "energy_above_hull_meV_per_atom": 15, "magnetic_order": "none"}, "notes_on_the_results": {"notes": ["The remaining notes are on the crystal's structure and ground state.", "Learned potentials relaxed some other structures of this formula and put them higher, and DFT didn't calculate them, so one may still be lower."]}, "run_times": {"this_property": ["Our DFT code, r²SCAN single point with Bader charges (12 atoms, 363 k-points): 26 s on 4 vCPUs (AMD EPYC)."]}}